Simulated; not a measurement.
{"formula": "CdSO4·H2O", "space_group": "P2_1/c", "property": "orbital make-up of the electronic states", "method": {"name": "r²SCAN, with Löwdin's projections of the states", "program": "our DFT code", "known_error": "In our tests on 61 crystals, our DFT code and VASP agreed within 0.05 eV on a centre and 1 point on a share nine times in ten, but another choice of orbitals often changes a share by 10 to 60% of itself, and typically moves a centre by 0.1 eV, or by 0.3 for an early metal's d and 0.7 for a metal's p."}, "notes": ["Our DFT code projects the states on free atoms' orbitals, made orthogonal by Löwdin's method, and our own script averages over energy, so counts and shares are approximate.", "A shell's centre is the mean energy of the middle 80% of its filled states, over all its element's atoms, and its marks are the means around their 10% and 90% points. Its count includes its share of the bonds, so a formally empty shell has one too.", "What a shell has below the lowest energy that is counted, as in the 2s bands of N, O and F, is left out, so its count can be short.", "In our tests against measurement (in arXiv:1505.05245 and arXiv:2007.11150), r²SCAN put the d states of Zn and Cd 1.6 to 3.2 eV too high.", "Energies are from the valence-band top, and states are counted down to −12 eV, or −17 for Cd 4d. A shell may have gaps between its marks, so its centre is a mean and needn't be a level. Weight in a distant band can pull a mark far out, and the centre too.", "The shares of the highest filled and the lowest empty state are means over any states that are degenerate with them. Those within 0.3 eV can differ, since a flatter band nearby can outweigh that state.", "The remaining notes are on the crystal's structure and ground state.", "The gap in r²SCAN is typically 20 to 30% too narrow, by our tests."], "caution": "Some of these results are doubtful; see the notes after them.", "structure": {"cell": {"a": 7.646, "b": 7.438, "c": 8.168, "beta": 122.5}, "sites": [["Cd", "4e", 0.2162, 0.2389, 0.4547], ["H", "4e", 0.2071, 0.5199, 0.6908], ["H", "4e", 0.4267, 0.0696, 0.3003], ["S", "4e", 0.2562, 0.6185, 0.2425], ["O", "4e", 0.1135, 0.7356, 0.6148], ["O", "4e", 0.1328, -0.0001, 0.7885], ["O", "4e", 0.2771, 0.098, 0.235], ["O", "4e", 0.3302, 0.5142, 0.1349], ["O", "4e", 0.4351, 0.6979, 0.4161]], "relaxed_in": "r²SCAN", "starting_structure": "a calculated one from the Materials Project"}, "values": {"filled_shells": {"Cd 4d": {"electrons_per_atom": 10.0, "centre_eV": -5.96, "lower_mark_eV": -7.0, "upper_mark_eV": -4.1}, "H 1s": {"electrons_per_atom": 0.4, "centre_eV": -7.15, "lower_mark_eV": -8.5, "upper_mark_eV": -4.4}, "S 3p": {"electrons_per_atom": 1.2, "centre_eV": -5.97, "lower_mark_eV": -7.4, "upper_mark_eV": -3.4}, "O 2p": {"electrons_per_atom": 5.0, "centre_eV": -3.12, "lower_mark_eV": -7.2, "upper_mark_eV": -0.4}}, "shares_within_0.3_eV_of_the_valence_band_top_percent": {"O 2p": 96, "Cd 4d": 3, "the rest": 1}, "shares_within_0.3_eV_of_the_conduction_band_bottom_percent": {"H 1s": 7, "O 2p": 6, "the rest": 87}, "shares_of_the_highest_filled_state_percent": {"O 2p": 93, "Cd 4d": 6, "the rest": 1}, "shares_of_the_lowest_empty_state_percent": {"H 1s": 8, "O 2p": 4, "the rest": 88}}, "ground_state": {"method": "r²SCAN", "program": "our DFT code", "energy_above_hull_meV_per_atom": 0, "magnetic_order": "none"}, "notes_on_the_results": {"notes": ["The rest of the states lies in shells that aren't named, such as most elements' outer s, or in no orbital, as between the atoms. At the conduction-band bottom it is so large that the named shells are a poor description. Most metals' empty p shells aren't projected on, so their neighbours' counts and shares take in part of that weight."]}, "run_times": {"this_property": ["Our DFT code, r²SCAN single point with density of states (36 atoms, 4×4×4 k-mesh, 8×8×8 k-mesh for the density of states): 65 s on 16 vCPUs (AMD EPYC)."]}}